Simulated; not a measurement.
{"material": "amorphous Zr₇₆Ta₂₄ oxide", "nominal_atomic_percent": {"O": 67.95, "Ta": 7.69, "Zr": 24.36}, "how_its_cells_were_made": "The learned potential PET-MAD-S 1.6 cooled 6 melts of about 102 atoms (starting temperature 3500 to 4300 K) at 78 to 95 K/ps, with its pressure corrected to DFT's, to 45% of their starting temperature, and then to 300 K in a few ps. VASP, in r²SCAN+rVV10 without spin, then relaxed each glass's atoms and volume at 0 K. Springs kept the hot anions from pairing. So fast a quench leaves more disorder than a real glass has, and the composition may really crystallise or unmix.", "cell": "Number 2 of 6. One cell's values scatter about the glass's.", "atoms_in_the_cell": {"O": 70, "Ta": 8, "Zr": 25}, "structure": {"method": "A learned potential's quench, last relaxed in r²SCAN+rVV10 by our DFT code.", "cubic_cell_side_angstrom": 10.899, "positions_angstrom": {"O": [[3.43, 0.02, 8.51], [5.69, 6.2, 9.18], [4.09, 8.23, 9.38], [1.34, 3.41, 8.3], [9.29, 8.7, 7.9], [0.63, 6.96, 5.95], [8.78, 2.98, 4.8], [1.77, 6.46, 3.72], [8.52, 4.08, 9.01], [6.35, 8.32, 7.57], [8.22, 9.98, 0.77], [10.23, 8.52, 10.81], [9.63, 2.39, 2.26], [5.03, 6.74, 6.0], [3.44, 8.66, 6.81], [0.09, 5.69, 8.53], [0.5, 10.04, 6.33], [10.65, 2.96, 10.24], [6.56, 1.76, 4.66], [2.48, 3.37, 10.72], [3.44, 8.26, 4.32], [6.17, 9.47, 5.34], [10.38, 1.08, 4.82], [6.01, 3.48, 10.24], [0.95, 3.95, 2.39], [5.16, 10.71, 3.11], [7.2, 5.6, 4.27], [6.79, 7.84, 0.66], [9.05, 7.12, 2.37], [4.39, 1.42, 10.55], [1.01, 0.54, 8.53], [3.35, 4.73, 5.17], [2.52, 0.13, 5.66], [1.21, 1.64, 3.21], [3.42, 7.27, 1.69], [6.56, 7.93, 3.28], [6.49, 0.96, 1.41], [6.6, 3.82, 6.46], [9.77, 1.98, 7.53], [8.22, 10.82, 6.52], [0.46, 9.24, 3.78], [8.24, 1.76, 10.66], [6.38, 1.54, 7.95], [8.4, 5.2, 0.87], [4.86, 0.39, 6.38], [8.13, 10.9, 3.09], [9.98, 5.05, 4.01], [3.42, 5.61, 10.71], [2.68, 10.47, 3.18], [9.67, 10.57, 9.5], [7.86, 6.22, 6.79], [6.05, 3.46, 2.3], [6.83, 10.29, 9.35], [4.2, 2.18, 4.56], [0.75, 5.55, 0.03], [1.3, 8.88, 8.8], [0.59, 7.25, 1.9], [9.04, 7.67, 5.19], [3.83, 2.04, 2.07], [5.74, 5.59, 0.89], [4.85, 9.48, 0.88], [1.06, 3.36, 5.09], [10.55, 0.45, 0.96], [8.59, 6.83, 9.74], [3.88, 2.86, 7.95], [1.9, 0.91, 0.08], [3.05, 6.13, 7.75], [3.53, 4.55, 2.37], [9.74, 4.61, 6.68], [2.1, 9.48, 0.86]], "Ta": [[4.76, 7.24, 7.92], [8.04, 4.61, 5.7], [10.57, 3.21, 3.91], [10.21, 3.58, 8.35], [5.59, 1.84, 3.02], [8.72, 0.89, 1.3], [1.06, 0.03, 4.42], [2.2, 9.91, 7.54]], "Zr": [[6.38, 10.38, 7.32], [4.47, 3.78, 0.68], [8.39, 8.9, 9.81], [3.55, 0.11, 1.15], [6.87, 7.56, 5.4], [10.52, 7.04, 3.95], [2.05, 5.69, 1.59], [2.74, 3.38, 3.86], [2.15, 8.48, 2.69], [0.63, 10.09, 10.39], [9.97, 6.63, 0.53], [2.81, 6.58, 5.53], [2.62, 1.84, 9.14], [4.23, 10.07, 4.81], [7.27, 5.15, 10.07], [9.9, 6.88, 7.19], [10.03, 10.84, 7.6], [4.76, 7.37, 0.16], [6.37, 1.43, 9.96], [6.61, 9.53, 1.96], [8.36, 0.92, 4.81], [0.65, 2.38, 0.93], [5.1, 2.43, 6.52], [7.2, 6.19, 2.28], [1.95, 5.13, 9.2]]}}, "density": {"method": "The volume that VASP's r²SCAN+rVV10 gave after the learned potential's quench.", "known_error": "It was 4% from the measured density (root mean square) in 45 oxide glasses and dense films.", "g_per_cm3": 6.22}, "thermal_conductivity": {"method": "Calculated by the harmonic theory of Allen and Feldman, in r²SCAN+rVV10 without spin, by our plane-wave PAW DFT code. That relaxed the cell's atoms again at its volume, to 0.003 eV/Å, and found its force constants by perturbation theory, at 500 eV and Γ. They were interpolated to 4×4×4 wavevectors, with the long-ranged forces of the Born charges. A mode's diffusivity sums its couplings to the others by the heat flux, and we gave that sum's delta function a Gaussian's standard deviation of 1.1 meV, which is four spacings of the lower half of the modes. The modes have Bose–Einstein statistics, and the structure is frozen at every temperature. Anharmonicity, the long free paths of sound waves, any electrons' heat and a film's interfaces are left out.", "known_error": "It usually reads low, and it failed its check on films. For about 55 bulk oxide glasses at room temperature, it gave a median 0.8 of the measured value, and 0.65 to 1.1 for eight in ten. About a quarter of those were measured as diffusivities, which we multiplied by our own heat capacities. For 19 oxide and nitride films the median was 0.8 too, but that range was 0.5 to 1.6, and it predicted the changes between one laboratory's films no better than assuming none. In–Zn and In–Ga–Zn oxides read 0.45 to 0.75, and no oxide of Hf or Zr could be checked. Other temperatures are nearly unchecked, and the cold values can be much lower still, as Si₃N₄'s was at 100 K.", "at_300_k_w_per_m_k": 0.918, "along_x_y_and_z_at_300_k_w_per_m_k": [0.923, 0.925, 0.905], "by_temperature_w_per_m_k": {"100 K": 0.428, "150 K": 0.613, "200 K": 0.75, "250 K": 0.848, "300 K": 0.918, "400 K": 1.01, "500 K": 1.05, "600 K": 1.08}}, "dielectric_response": {"method": "Perturbation theory in r²SCAN+rVV10 by our DFT code, on a shifted 2×2×2 mesh, with the ions' part from the harmonic modes at Γ. One soft mode can dominate that part in a cell.", "known_error": "These weren't themselves checked against measurements. In 356 oxide cells both constants were a median 2% above those of a method in VASP, whose static constant erred by about 25% against measured oxides. That one was 1.6 to 1.8 times too high for five of nine films with much La or Zr, and only 0.4 to 0.6 of the four highest measured constants, those of Nb₂O₅, SrTa₂O₆, LaLuO₃ and a bismuth borate.", "electronic_dielectric_constant": 4.64, "static_dielectric_constant": 21.5, "mean_born_charges_e": {"O": -2.53, "Ta": 5.89, "Zr": 5.2}}, "run_times": ["r²SCAN+rVV10 relaxation, perturbation theory with a field and Allen–Feldman sums in our DFT code (103 atoms): 569 s on 16 vCPUs (AMD EPYC)."]}